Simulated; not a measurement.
{"formula": "CuCo2Cl6", "space_group": "C2/c", "property": "altermagnetism and spin splitting", "method": {"name": "r²SCAN+U+rVV10 (U = 2.3 eV on Co)", "program": "dft", "known_error": "Its classing of a given order agreed with a second analysis for all 137 antiferromagnets in our tests, so it is as sure as the calculated order and structure."}, "notes": ["In the calculated order, spins are opposed in all of the Co–Cu pairs at 3.62 Å and in all of the Co–Co pairs at 3.76 Å. The real crystal's pattern can be another.", "The remaining notes are on the crystal's structure and ground state.", "r²SCAN binds monovalent Cu in halides too weakly against divalent Cu and the metal, by 0.3 to 0.5 eV for each Cu atom in our tests against measurement. So it makes the real CuCl, CuBr and CuI unstable, and halides with less Cu too stable.", "r²SCAN+U+rVV10 can choose the wrong magnetic order, or give one to a crystal that really has none."], "caution": "The crystal's structure or ground state is in some doubt; see the notes after the results.", "values": {"is_altermagnet": false, "largest_spin_moment_within_a_sphere_μB": 2.58, "best_other_order_less_best_altermagnet_meV_per_magnetic_atom": -4.0}, "structure": {"cell": {"a": 13.361, "b": 11.38, "c": 6.202, "beta": 115.97}, "sites": [["Cu", "4e", 0, 0.1719, 0.25], ["Co", "8f", 0.1931, 0.4067, 0.3071], ["Cl", "8f", 0.1226, 0.0937, 0.6005], ["Cl", "8f", 0.1189, 0.237, 0.1088], ["Cl", "8f", 0.1299, 0.4234, 0.5925]], "relaxed_in": "r²SCAN+U+rVV10 (U = 2.3 eV on Co)", "starting_structure": "a calculated one from the Alexandria database"}, "ground_state": {"method": "r²SCAN+U+rVV10", "program": "dft", "energy_above_hull_meV_per_atom": 91, "magnetic_order": "antiferromagnetic"}, "notes_on_the_results": {"notes": ["It isn't an altermagnet, since an inversion takes one spin's atoms to the other's, which makes the two spins' bands the same at every k-point. Of the orders that were searched, the best altermagnet lies 4 meV per Cu or Co atom higher. That compares the best order of each sort on the structure and k-points of the search's rougher runs, and so leaves out what each gains by relaxing.", "The remaining notes are on the crystal's structure and ground state.", "The crystal's relaxation moved far from the starting structure.", "The crystal has moments on Cu, which has no U, and in our tests on such compounds the gap in r²SCAN+U+rVV10 was typically a third of HSE06's."]}}